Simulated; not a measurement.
{"material": "amorphous Si₇₂N₂₈ at 2.377 g/cm³", "nominal_atomic_percent": {"N": 28.0, "Si": 72.0}, "how_its_cells_were_made": "Learned potentials (NEPs) cooled 6 melts of about 100 atoms (starting temperature 3000 to 3300 K) at 5.2 to 23 K/ps, at the stated density. Of several coolings of each, the amorphous one of lowest energy was annealed by the learned potential PET-MAD. The amorphous ones were 5 from NEP89 and 1 from the NEP fitted to PBEsol. VASP, in r²SCAN+rVV10 without spin, then relaxed each glass's atoms at 0 K. Springs hindered gas molecules from forming while it was hot. The density is an input. So fast a quench leaves far more dangling bonds than a real film has, and the composition may really crystallise or unmix.", "cell": "Number 4 of 6. One cell's values scatter about the glass's.", "atoms_in_the_cell": {"N": 28, "Si": 72}, "structure": {"method": "A learned potential's quench, last relaxed in r²SCAN+rVV10 by our DFT code.", "cubic_cell_side_angstrom": 11.903, "positions_angstrom": {"N": [[0.67, 6.27, 8.32], [7.87, 11.03, 0.83], [10.88, 7.17, 3.75], [10.92, 9.84, 4.66], [9.6, 7.99, 6.3], [7.31, 1.49, 2.21], [7.82, 1.26, 5.21], [10.96, 5.68, 6.09], [9.85, 9.13, 2.05], [8.35, 10.48, 6.21], [7.11, 7.05, 10.11], [10.61, 0.4, 5.48], [9.61, 7.2, 11.12], [8.57, 8.95, 8.75], [0.03, 4.56, 3.53], [7.63, 8.3, 0.56], [1.26, 10.68, 6.29], [9.14, 5.09, 4.13], [3.04, 8.65, 5.49], [2.3, 8.58, 8.19], [5.86, 11.1, 2.8], [9.74, 6.3, 8.63], [11.62, 6.87, 0.99], [0.42, 8.02, 6.14], [0.53, 7.97, 10.42], [8.81, 11.3, 3.46], [8.07, 5.55, 6.62], [10.73, 10.36, 7.52]], "Si": [[10.28, 1.73, 9.21], [8.91, 11.8, 5.14], [1.86, 3.4, 6.63], [6.54, 8.42, 11.07], [5.95, 3.86, 4.48], [3.38, 4.14, 1.98], [3.59, 2.87, 8.08], [5.52, 3.39, 6.74], [4.38, 11.84, 1.99], [7.36, 10.1, 9.48], [2.48, 10.44, 2.47], [11.67, 1.18, 4.26], [4.11, 7.25, 5.66], [0.58, 6.37, 6.61], [1.27, 11.35, 10.03], [9.0, 3.84, 2.93], [11.26, 5.51, 9.2], [3.94, 0.56, 7.79], [11.31, 6.85, 11.17], [2.06, 3.27, 10.03], [5.7, 9.71, 3.92], [9.29, 9.42, 7.24], [8.81, 9.59, 0.71], [7.95, 11.72, 11.08], [11.29, 3.07, 2.83], [3.51, 10.01, 4.52], [1.43, 6.61, 1.32], [10.76, 5.55, 4.37], [6.48, 1.61, 10.71], [2.56, 4.91, 11.76], [11.46, 10.86, 6.0], [1.73, 9.0, 6.57], [2.66, 11.71, 5.91], [1.93, 1.79, 4.92], [5.5, 8.07, 7.38], [4.19, 8.35, 11.15], [10.3, 10.41, 3.11], [2.45, 8.76, 0.86], [5.48, 5.17, 2.58], [9.89, 1.1, 11.47], [7.46, 11.67, 2.35], [0.1, 3.33, 8.6], [4.35, 0.58, 11.49], [10.37, 7.46, 2.1], [3.04, 1.93, 2.74], [5.93, 6.37, 9.0], [7.72, 2.32, 0.67], [7.04, 1.55, 6.8], [2.42, 5.48, 5.54], [6.62, 9.96, 6.1], [7.52, 2.29, 3.79], [2.01, 1.31, 11.29], [1.66, 7.34, 9.22], [3.7, 6.31, 10.22], [7.12, 4.69, 7.85], [11.01, 11.32, 8.97], [5.91, 7.16, 3.96], [6.1, 11.53, 7.7], [8.6, 6.81, 0.65], [8.01, 2.56, 8.75], [7.55, 4.67, 1.25], [9.56, 6.37, 6.92], [0.72, 9.5, 11.34], [1.67, 5.25, 3.28], [3.53, 11.23, 9.63], [0.95, 1.72, 1.47], [7.61, 5.49, 4.93], [10.48, 10.57, 11.19], [3.88, 9.1, 8.84], [0.36, 11.62, 2.49], [8.77, 7.38, 9.6], [10.92, 8.21, 5.15]]}}, "density": {"method": "It's an input.", "g_per_cm3": 2.38}, "pressure": {"method": "The static pressure at that density, in r²SCAN+rVV10 by our DFT code.", "known_error": "It was within 1.5 GPa of VASP's in 19 films. It depends on the quench, and isn't a prediction of a deposited film's stress.", "gpa": -3.3}, "thermal_conductivity": {"method": "Calculated by the harmonic theory of Allen and Feldman, in r²SCAN+rVV10 without spin, by our plane-wave PAW DFT code. That relaxed the cell's atoms again at its volume, to 0.003 eV/Å, and found its force constants by perturbation theory, at 500 eV and the k-point (¼, ¼, ¼). They were interpolated to 4×4×4 wavevectors, with the long-ranged forces of the Born charges. A mode's diffusivity sums its couplings to the others by the heat flux, and we gave that sum's delta function a Gaussian's standard deviation of 1.3 meV, which is four spacings of the lower half of the modes. The modes have Bose–Einstein statistics, and the structure is frozen at every temperature. Anharmonicity, the long free paths of sound waves, any electrons' heat and a film's interfaces are left out.", "known_error": "It failed its check, and can read far too low. For 17 films of silicon nitride, silicon and carbon at room temperature, it gave a median 0.7 of the measured value, and 0.4 to 1.0 for eight in ten. It told them apart no better than one constant does. Hydrogenated silicon came out at a third of the measured value, and a bulk diamond-like carbon at under a tenth. Three carbon films read 0.8 to 1.5 at room temperature, and 0.4 to 0.9 at 100 K.", "cautions": ["Some of these results are doubtful; see the notes after them."], "at_300_k_w_per_m_k": 0.797, "along_x_y_and_z_at_300_k_w_per_m_k": [0.784, 0.734, 0.873], "by_temperature_w_per_m_k": {"100 K": 0.425, "150 K": 0.59, "200 K": 0.692, "250 K": 0.755, "300 K": 0.797, "400 K": 0.846, "500 K": 0.872, "600 K": 0.888}, "notes_on_the_results": {"cautions": ["In this cell, halving or doubling the Gaussian changes the value at 100 K by 19%."]}}, "dielectric_response": {"method": "Perturbation theory in r²SCAN+rVV10 by our DFT code, on a shifted 2×2×2 mesh, with the ions' part from the harmonic modes at Γ. One soft mode can dominate that part in a cell.", "known_error": "These weren't checked against measurements, and defect levels in a quenched cell's gap can inflate them. In 16 cells the electronic constant was a median 7% above that of a method in VASP, and the static one 11%.", "electronic_dielectric_constant": 10.7, "static_dielectric_constant": 13.1, "mean_born_charges_e": {"N": -3.18, "Si": 1.24}}, "run_times": ["r²SCAN+rVV10 relaxation, perturbation theory with a field and Allen–Feldman sums in our DFT code (100 atoms): 1,021 s on 16 vCPUs (AMD EPYC)."]}